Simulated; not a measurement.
{"formula": "Cs2NiCl6", "space_group": "Fm-3m", "property": "relaxed structure and formation energy", "method": {"name": "r²SCAN+U+rVV10 (U = 2.4 eV on Ni)", "program": "dft", "known_error": "On oxides and halides with a U in our tests, it missed measured formation enthalpies by 0.03 eV per atom and volumes by 2% on average. Its competing phases and elements may have used any of our builds. Put on one zero, their energies agreed within 0.13 meV per atom in nine of ten, but about one magnetic run in fifty ended in another state."}, "notes": ["A learned potential took the relaxation's first steps, and DFT finished it. No distortion of lower symmetry was looked for, except any that an order of spins or orbitals brings, so the crystal may be unstable against one.", "The hull is built from a list of measured and predicted phases of these elements, in the same method. Most of those were relaxed by a learned potential and then loosely by DFT, which in a few left the potential's cell as it was.", "The energies of the metals with a U, and of O₂, F₂ and Cl₂, each have a shift that is fitted to measured formation enthalpies.", "The formation energy is relative to bcc Cs, Ni's fitted energy and Cl₂'s fitted energy.", "Our list of phases has no other structure of this formula, so none was compared.", "In a compound of low-spin Fe, Co or Ni without moments, the gap in r²SCAN+U+rVV10 can be too wide as well as too narrow."], "structure": {"cell": {"a": 10.038}, "sites": [["Cs", "8c", 0.25, 0.25, 0.25], ["Ni", "4a", 0, 0, 0], ["Cl", "24e", 0.223, 0, 0]], "relaxed_in": "r²SCAN+U+rVV10 (U = 2.4 eV on Ni)", "before_relaxation": {"source": "a calculated one from the Alexandria database", "space_group": "Fm-3m", "cell": {"a": 10.429}, "sites": [["Cs", "8c", 0.25, 0.25, 0.25], ["Ni", "4a", 0, 0, 0], ["Cl", "24e", 0.2161, 0, 0]]}}, "values": {"formation_energy_eV_per_atom": -1.361, "energy_above_hull_meV_per_atom": 89, "band_gap_eV": 0.86, "gap_is_direct": false, "least_direct_gap_eV": 0.88, "density_g_per_cm3": 3.53, "volume_Å3_per_atom": 28.1, "magnetic_order": "none", "dimensions_of_bonding": 3, "is_polar": false, "nearest_neighbours_Å": {"Ni–Cl": 2.24, "Cs–Cl": 3.56}, "neighbours": {"Cs": "12 Cl at 3.56 Å [CsCl₁₂ cuboctahedron]", "Ni": "6 Cl at 2.24 Å [NiCl₆ octahedron]", "Cl": "1 Ni at 2.24 Å and 4 Cs at 3.56 Å"}, "lowest_mixture_of_other_formulas": [{"formula": "CsNiCl3", "space_group": "P6_3/mmc", "share_of_atoms": 0.556, "formation_energy_eV_per_atom": -1.611, "structure_is_from": "the Materials Project"}, {"formula": "CsCl3", "space_group": "Pnma", "share_of_atoms": 0.444, "formation_energy_eV_per_atom": -1.248, "structure_is_by_analogy": true}], "energy_above_that_mixture_meV_per_atom": 89}, "notes_on_the_results": {"notes": ["The relaxed crystal is itself among the listed phases, one built by analogy with a form of Cs₂MnCl₆.", "No lower state came from starting with parallel spins.", "Occupations of the d shells' natural orbitals, out of 1 for each spin, with U = 2.4 eV on Ni: Ni, 1.00 × 3, 0.60 × 2 in both spins.", "The band gap is indirect, from Γ to X. The least direct gap lies at X."]}, "run_times": {"relaxation_and_ground_state": ["The learned potential PET-OMat, first guess at the structure, which DFT may not use (9 atoms): 11 s on 4 vCPUs (Intel Xeon).", "r²SCAN+U+rVV10 single point, 10 runs (9 atoms): from 7 s (4×4×4 k-mesh, light settings) to 19 s (3×3×3 k-mesh, spin-polarised) on 4 vCPUs (Intel Xeon), summing to 2.3 min.", "r²SCAN+U+rVV10 relaxation (9 atoms, 4×4×4 k-mesh, 5 steps): 14 s on 4 vCPUs (Intel Xeon).", "r²SCAN+U+rVV10 search for the lowest filling of the orbitals (9 atoms, 2×2×2 k-mesh, spin-polarised, light settings): 2.8 min on 4 vCPUs (Intel Xeon).", "r²SCAN+U+rVV10 single point with band energies, 2 runs (9 atoms, 6×6×6 k-mesh): 10 s (bands at 6 k-points) and 16 s (bands at 32 k-points) on 4 vCPUs (Intel Xeon).", "Together these used 24 vCPU-minutes."]}}